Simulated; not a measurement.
{"material": "amorphous Ga₇₃Si₂₇ oxide", "family": "amorphous oxide semiconductors", "design": {"base": "Ga", "second": "Si", "second_percent": 27, "third": null, "third_percent": 0, "fourth": null, "fourth_percent": 0}, "nominal_atomic_percent": {"Ga": 27.7, "O": 62.05, "Si": 10.25}, "method": "The learned potential PET-MAD-S 1.6 cooled 6 melts of about 101 atoms (starting temperature 3500 to 4000 K) at 76 to 89 K/ps, with its pressure corrected to DFT's, to 45% of their starting temperature, and then to 300 K in a few ps. r²SCAN+rVV10 then relaxed each glass's atoms and volume at 0 K. Springs kept the hot anions from pairing. So fast a quench leaves more disorder than a real glass has, and the composition may really crystallise or unmix. VASP then calculated the cells in r²SCAN+rVV10 at one k-point, without spin. A cell counts as relaxed if no force is over 0.15 eV/Å. A learned potential proposes how the ions follow a strain or a field, and directions in which it slides are pinned. That can leave one cell's modulus a fifth too high. The moduli are Voigt's averages, an upper bound. Neighbours are counted within 1.32 times the cation's usual distance to its three nearest anions, and their means are over the cations. The mean bond length averages each kind of bond's median. The formation energy is from the elements' crystals and molecules, whose runs had their own cutoff and k-meshes, with no correction. The electrons' responses are plain r²SCAN's. The spectrum is of independent electrons on a finer mesh, with the empty bands raised by HSE06's shift. Tauc's line is fitted where α is 30,000 to 200,000 per cm, and no gap is given where it ends well below the cells' lowest transitions. The index is at 633 nm, from ε∞ in a finite field, with that spectrum's dispersion.", "check_against_measurements": {"summary": "Against measurements on dense films and bulk glasses of oxides and oxynitrides, this method's mean error, and its root-mean-square error in a change, were: density 1% low and 5% (45 cases); Young's modulus 18% low and 21% (29 cases); index 1% high and 3% (34 cases); dielectric constant κ 3% low and 37% (76 cases); Tauc gap 13% low and 23% (31 cases, and 1 with no value). Over amorphous materials of all sorts, they were 1% high and 2% for 50 bond lengths, and 1% high and 13% for 53 coordination numbers. No formation energy or thermal conductivity was compared.", "properties": {"density": {"bar": "met", "least_change_taken_as_resolved": "12%"}, "Young's modulus": {"bar": "missed, with an error in a change of 21% (23% among films), against a bar of 11% and 64% for predicting no change", "least_change_taken_as_resolved": "26%"}, "refractive index": {"bar": "missed, with an error in a change of 4.1% among films, against a bar of 3.5% and 19% for predicting no change", "least_change_taken_as_resolved": "7%"}, "dielectric constant κ": {"bar": "missed, with an error in a change of 37% (45% among films), against a bar of 15% and 90% for predicting no change", "least_change_taken_as_resolved": "57%"}, "mean bond length": {"bar": "missed, with an error in a change of 2.7% among films, against a bar of 2% and 22% for predicting no change", "least_change_taken_as_resolved": "4%"}, "mean coordination number": {"bar": "missed, with an error in a change of 13% (15% among films), against a bar of 10% and 69% for predicting no change", "least_change_taken_as_resolved": "17%"}}}, "density_g_per_cm3": {"mean": 4.244, "standard_error": 0.041, "cells": 6}, "youngs_modulus_gpa": {"mean": 92.011, "standard_error": 2.679, "cells": 6}, "refractive_index": {"mean": 1.741, "standard_error": 0.007, "cells": 4}, "static_dielectric_constant": {"mean": 8.608, "standard_error": 0.569, "cells": 4}, "mean_coordination": {"mean": 4.422, "standard_error": 0.046, "cells": 6}, "mean_bond_length_angstrom": {"mean": 1.83, "standard_error": 0.004, "cells": 6}, "formation_energy_ev_per_atom": {"mean": -2.258, "standard_error": 0.003, "cells": 6}, "reuss_lower_bound_on_youngs_modulus_gpa": 82.152, "neighbours": {"Ga": {"O": {"number": 4.571, "median_distance_angstrom": 1.896}}, "O": {"Ga": {"number": 2.043, "median_distance_angstrom": 1.896}, "Si": {"number": 0.662, "median_distance_angstrom": 1.627}}, "Si": {"O": {"number": 4.016, "median_distance_angstrom": 1.627}}}, "notes_on_the_results": {"remarks": ["HSE06's highest filled and lowest empty levels at Γ, which may be a defect's, lie 4.03, 4.01, 4.22, 4.06 eV apart in the cells. It puts the six levels on each side of the gap 1.27 eV further apart, on average, than r²SCAN does.", "No Tauc gap is given, since the fitted line ends below the cells' lowest transitions.", "The cells' own indices are 1.728, 1.753, 1.753, 1.731, and those cells' mean density is 4.202 g/cm³."]}, "run_times": ["melt and quench on the learned potential PET-MAD-S 1.6 (with VASP's single points, to correct its pressure), 6 runs (100 to 103 atoms): 1,513 to 4,784 s each on 16 vCPUs (AMD EPYC, Intel Xeon).", "r²SCAN+rVV10 relaxation in VASP, 6 runs (100 to 103 atoms): 600 to 2,031 s each on 16 vCPUs (AMD EPYC, Intel Xeon).", "r²SCAN response to a field in VASP, 4 runs (100 to 103 atoms): 1,131 to 2,425 s each on 16 vCPUs (AMD EPYC, Intel Xeon).", "r²SCAN+rVV10 force constants in VASP, 4 runs (100 to 103 atoms): 1,559 to 1,926 s each on 16 vCPUs (AMD EPYC).", "r²SCAN+rVV10 elastic constants in VASP, 6 runs (100 to 103 atoms): 1,923 to 2,695 s each on 16 vCPUs (AMD EPYC, Intel Xeon).", "HSE06 levels in VASP, 4 runs (100 to 103 atoms): 156 to 285 s each on 16 vCPUs (AMD EPYC, Intel Xeon).", "r²SCAN optical spectrum in VASP, 4 runs (100 to 103 atoms): 1,506 to 1,807 s each on 16 vCPUs (AMD EPYC).", "r²SCAN response to a field in VASP (again, by damped steps, as the Born charges had missed their sum rule) (100 atoms): 1,907 s on 16 vCPUs (Intel Xeon)."]}